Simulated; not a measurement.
{"formula": "Li5AlO4", "space_group": "Pbca", "property": "point defect", "of": {"defect": "Fe on Li's site", "site": ["Li", "8c", 0.1669, 0.6196, 0.6058]}, "method": {"name": "r²SCAN supercell at one k-point, searched from several starting structures in PBEsol, relaxed in VASP, given its energies by single points in our DFT code, corrected for its size, and set against HSE06's band edges", "program": "VASP 6.6.1 for the supercells' structures, with our DFT code for their energies, our DFT code for the band edges and the permittivity, and pydefect 0.10.1 for the correction", "known_error": "Twenty-nine levels of Ti to Cu, nearly all in tetrahedral semiconductors, were 0.2 eV from measured ones on average, but both in gaps of over 3.5 eV were 0.8 too high; formation energies were 0.5 eV off for Schottky and Frenkel pairs, nearly all in halides, and a like calculation of neutral oxygen vacancies was 0.8 eV off. All those tests but the oxygen vacancies' had VASP's energies for the supercells, and not our DFT code's. The cells weren't relaxed again in our DFT code, which would usually change the energies only slightly. A capture's relaxation and emission peak are more sensitive to that."}, "notes": ["Where Fe has a partly filled d or f shell, its levels are less sure, since r²SCAN misplaces such a shell.", "The remaining notes are on the crystal's structure and ground state.", "The gap in r²SCAN is typically 20 to 30% too narrow, by our tests."], "caution": "Some of these results are doubtful; see the notes after them.", "values": {"host_band_gap_eV": 6.63, "stable_charges": [2, 1, 0, -1], "transition_levels": [{"charges": "+2/+1", "above_valence_band_eV": 2.01, "below_conduction_band_eV": 4.62}, {"charges": "+1/0", "above_valence_band_eV": 4.55, "below_conduction_band_eV": 2.08}, {"charges": "0/-1", "above_valence_band_eV": 6.02, "below_conduction_band_eV": 0.61}], "formation_energy_with_fermi_level_at_valence_band_top_eV": {"+2": -4.05, "+1": -2.04, "0": 2.51, "-1": 8.53, "-2": 16.0}, "formation_energy_with_fermi_level_in_mid_gap_eV": 1.28, "growth_for_these_energies": {"favours_the_defect": "most", "chemical_potentials_from_elements_at_0_K_eV": {"Fe": 0.0, "Li": -1.46}, "in_equilibrium_with": ["elemental Fe", "solid LiAlO₂ from the Materials Project", "solid Li₅FeO₄ from the Materials Project"]}, "unpaired_electrons": {"+2": 5, "+1": 4, "0": 3, "-1": 2}, "capture_of_a_carrier": {"charge_before": 0, "captures": "hole", "zero_phonon_line_eV": 4.55, "relaxation_energy_eV": 1.43, "mean_phonon_energy_meV": 65, "huang_rhys_factor": 22.0, "classical_barrier_to_nonradiative_capture_eV": 1.71, "emission_peak_if_radiative_eV": 3.12, "emission_width_at_300_K_eV": 0.78}}, "structure": {"cell": {"a": 8.909, "b": 9.066, "c": 9.032}, "sites": [["Li", "8c", 0.0992, 0.1445, 0.1269], ["Li", "8c", 0.1026, 0.6589, 0.8816], ["Li", "8c", 0.1315, 0.621, 0.1466], ["Li", "8c", 0.1384, 0.1018, 0.3856], ["Li", "8c", 0.1669, 0.6196, 0.6058], ["Al", "8c", 0.1162, 0.123, 0.8559], ["O", "8c", 0.0005, 0.2425, 0.9632], ["O", "8c", 0.0061, 0.5104, 0.7474], ["O", "8c", 0.2321, 0.243, 0.7519], ["O", "8c", 0.2387, 0.038, 0.9855]], "relaxed_in": "r²SCAN", "starting_structure": "a calculated one from the Materials Project"}, "ground_state": {"method": "r²SCAN", "program": "our DFT code", "energy_above_hull_meV_per_atom": 0, "magnetic_order": "none"}, "notes_on_the_results": {"notes": ["Charges from +3 to −3 were calculated, in a supercell of 80 atoms whose images lie 8.9 Å apart. There, at one mean-value k-point, away from Γ, VASP relaxed 42 defect structures with PBEsol, and then, with r²SCAN, the best at each charge that the defect held. A relaxation stops, often at its first step in the second functional, once it is predicted to gain under 4 meV more in the first or 8 meV in the second, and that gain is counted. One that runs out of steps may have up to 50 meV left. The size correction (after Kumagai and Oba) uses a static permittivity of 6.5 to 7.0 by axis. Of three sites it is on the one that is lowest at a charge of +1, by 0.06 and 0.12 eV in PBEsol. Its other charges were started only there, and on another site its levels may differ. Of the five sites that Li has, only three were calculated.", "Aligned by the mean electrostatic potential, HSE06's valence-band top lies 0.83 eV below r²SCAN's, and its conduction-band bottom 0.18 eV above r²SCAN's, whose gap is 5.62 eV with the supercell's settings. Unless it is said below, a deep level stays put while those edges move, so its depth changes by that edge's shift.", "The formation energies and levels are from single points in our DFT code with r²SCAN, at the same k-point, on the structures that VASP relaxed: the perfect cell's and the defect's at charges of +2, +1, 0, −1, −2 and −3. The elements' energies are our DFT code's too, as the chemical potentials are. The structures, the spins, the orbitals that decide which states count and the relaxation that follows a capture are VASP's. So are r²SCAN's own gap and band edges above, and the energy by which the perfect crystal traps a carrier, which therefore compares only roughly with the energies here. Any other structure's energy is VASP's, plus the two codes' difference at the nearest of those charges.", "At a charge of +1, with four unpaired electrons and 91% of the atoms' spin on one Fe, it has 4 O at 1.89 to 2.21 Å, where Li had 4 O at 1.91 to 2.16 Å. At a charge of 0, with three unpaired electrons and 94% of the atoms' spin on one Fe, it has 3 O at 1.88 to 2.31 Å, where Li had 4 O at 1.91 to 2.16 Å (of which 1 O is now 2.41 Å away), and lies 0.4 Å off the site. At a charge of +2, with five unpaired electrons and 83% of the atoms' spin on one Fe, it has 4 O at 1.86 to 1.97 Å, where Li had 4 O at 1.91 to 2.16 Å. At a charge of −1, with two unpaired electrons and 94% of the atoms' spin on one Fe, it has 2 O at 1.92 Å, where Li had 4 O at 1.91 to 2.16 Å (of which 2 O are now 2.54 to 2.66 Å away), and lies 0.5 Å off the site.", "At a charge of 0 the defect can capture a hole from the valence-band top, which frees 4.55 eV. The atoms then move, by 2.1 amu^½ Å in mass-weighted distance, and give 1.43 eV to phonons, so the emission peaks at 3.12 eV. Of that relaxation, 0.47 eV is the correction for the cell's size, mostly for the ions' polarisation beyond it. The motion and its forces are only those within the cell. By the forces that set off that motion, the phonons' mean energy is 65 meV, and so the Huang–Rhys factor is 22. That makes the band 0.72 eV wide at half its height in the cold, and 0.78 eV at 300 K. The two states' parabolas cross 1.7 eV up, which is the classical barrier to capture without light. Any error in HSE06's gap passes into these energies. Stiff modes rule the phonons' mean energy, so the Huang–Rhys factor is a lower bound. This isn't the light of a transition within Fe's own d or f shells, which wasn't calculated. The hole is taken from its band's edge, though by this method it first traps itself in this crystal, by 0.85 eV, which would lower the zero-phonon line by as much. In our tests in GaN, this method's emission peaks were 0.15 to 0.9 eV too low.", "With the Fermi level at the valence-band top, the formation energy is 24.34 eV at a charge of −3. By these runs that charge is never stable, and in a larger cell the defect may not keep it.", "O₂ is taken as no richer than at 1000 K and 1 bar, and all else is at 0 K. With the Fermi level less than 2.04 eV above the valence-band top its energy is below zero, so it would form until it had pushed the Fermi level back.", "The size correction reaches 1.5 eV, so the energy at a charge of +2 is less sure. Only the nearest neighbours are listed, so longer bonds may be left out. HSE06 often makes so wide a gap too narrow, by a few tenths of an eV or, in the widest, by over 2 eV, so levels may lie further from one edge or both than is given, and one just inside the true gap may be missed. The edges' error also passes into the formation energies of charged states, and of those with a shallow or localised carrier."]}, "run_times": {"this_property": ["Our DFT code, r²SCAN single point (80 atoms, 3×3×3 k-mesh): 9 s on 16 vCPUs (AMD EPYC).", "Our DFT code, HSE06 single point (80 atoms, 8 k-points): 1.8 min on 32 vCPUs (AMD EPYC).", "Our DFT code, r²SCAN single point with band energies (80 atoms, 36 k-points, bands at 4 k-points): 13 s on 16 vCPUs (AMD EPYC).", "Our DFT code, r²SCAN DFPT Γ-point phonons, permittivity and Born charges with their ground state (80 atoms, 3×3×3 k-mesh, further k-points of its own for the field's response): 3.8 min on 16 vCPUs (AMD EPYC).", "pydefect, finite-size charge corrections, 46 runs: 2 to 4 s each on 4 vCPUs, summing to 1.8 min.", "Our DFT code, r²SCAN single point, 7 runs (80 atoms, 1 k-point): from 9 s to 2.5 min (charged cell) on 4 vCPUs (Intel Xeon), summing to 8.1 min.", "Its runs, timed or not, include those on the perfect crystal, and any on an element, but not those behind its hull of competing phases."]}}